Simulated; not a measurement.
{"material": "amorphous SiO₂/largely crystalline HfO₂ with an oxide layer of 50% Ca and 50% U", "family": "dipole layers between amorphous silica and largely crystalline hafnia", "design": {"dopant": "U", "codopant": "Ca", "share": 50}, "added_cations_1e14_per_cm2": {"Ca": 3.63, "U": 3.63}, "method": "Learned potentials made this structure. NEP89 quenched the two films, and PET-MAD relaxed them, and then, with every mass set to 25 u, melted the middle of the stack at 5000 K, held it at 3200 K for 4.5 ps, cooled it to 1400 K in 9 ps and then to 100 K, and relaxed it. r²SCAN at 500 eV (PAW, Γ point, dipole correction) then relaxed it for up to 12 steps, towards 0.12 eV/Å. Atoms tagged 0 stayed where the potentials put them, and those tagged 2 moved as one body. The undoped stacks' and crystalline oxides' values were calculated beforehand in the DFT code, with the same PAW files. A threshold shift is the vacuum step of a blank, which is the same stack with a layer of HfO₂, less this stack's.", "check_against_measurements": "This method missed its check: for six elements, differences between mean shifts were 0.32 V off, where 0.25 was allowed and predicting no change gives 0.44. That supports a large change's direction, and not its size. The other quantities are unchecked. No measured shift was compared for Ca. No measured shift was compared for U.", "limits": "There is no silicon channel, gate metal or fixed charge, and the layer was put at the interface by hand. The potentials have no explicit long-range electrostatics. PET-MAD's energies favour large dipoles more than r²SCAN's do, so it probably exaggerates differences between layers. The slab's free faces can set its gap. The melt's height is fixed by an assumed volume for each oxide, which the added thickness mostly repeats.", "note": "This is one small glass. Its step scatters from glass to glass by 0.6 to 1.2 V, depending on the layer, so only the mean of many is a prediction. A state's shares are as the DFT code divides it among the atoms, and another division would give other shares.", "zero_of_the_shifts": "The blank only adds HfO₂ to HfO₂, which should shift nothing, yet its vacuum step lies 0.26 ± 0.05 V from that of the stack with no layer, for an unknown cause. So the zero of these shifts is unsure by about that much, and those from the blank were mostly more negative than the measured ones.", "threshold_shift_of_all_cells_V": {"mean": -0.321, "standard_error": 0.074, "cells": 124, "mean_from_the_stack_with_no_layer": -0.041}, "r2SCAN": {"vacuum_step_hafnia_less_silica_eV": -2.026, "slab_gap_eV": 1.249, "highest_filled_state_shares": {"Si": 0.04, "O": 0.95, "Hf": 0.0, "U": 0.0, "Ca": 0.01}, "lowest_empty_state_shares": {"Si": 0.0, "O": 0.11, "Hf": 0.01, "U": 0.88, "Ca": 0.0}, "threshold_shift_V": 0.622, "largest_force_left_eV_per_angstrom": 0.061, "dopants": {"Ca": {"effective_coordination_number": 4.77, "oxygen_bond_angstrom": 2.337, "share_of_its_oxygens_on_Si": 0.8, "share_of_its_oxygens_on_Hf": 0.2}, "U": {"effective_coordination_number": 4.55, "oxygen_bond_angstrom": 2.018, "share_of_its_oxygens_on_Si": 0.1, "share_of_its_oxygens_on_Hf": 0.65}}, "Si_O_Si_bridges": 42, "oxygens_on_one_Si": 12, "O_O_bonds": 0}, "structure_from_the_learned_potentials": {"cell_angstrom": [10.5, 10.5, 29.0], "elements": "Si O Si O O Si Si O Si O O O O Si O Si O O O O Si O Si O O Si Si Si O O O O Si O O Si O O O Si O O O Si O Si O O O O O O O Si Si O O O O O O O Si Si Si O Si O O Si O O O Hf O O O Hf Hf O Hf O O O O O O O O O O Hf O O O Hf O O O Hf O O O O O Hf O O O Hf O Hf O Hf Hf O Hf O O O O O Hf Hf O Hf Hf O O O Hf O Hf Hf O O Hf O O O Hf O Hf Hf U U O O O O O Ca O O O U U O O O Ca O O Ca O O O Ca", "tags": "000011000110111111111010000111101010110101001101010011001110000000001100122111212212122122211111112122112221221221221211122211112212211221222111111111111111111111111111", "positions_angstrom": [[4.75, 7.036, 8.439], [2.42, 5.132, 5.694], [0.911, 1.338, 5.958], [9.968, 1.146, 5.189], [7.987, 9.125, 10.427], [7.353, 5.647, 9.099], [4.015, 5.354, 6.071], [6.361, 6.863, 8.649], [9.177, 10.267, 5.622], [9.954, 8.099, 9.143], [5.533, 0.842, 11.991], [8.077, 5.046, 7.792], [3.332, 10.299, 11.098], [4.276, 1.08, 11.007], [8.388, 6.38, 10.122], [9.025, 7.866, 10.415], [1.491, 3.898, 12.441], [0.731, 0.053, 11.6], [4.619, 1.133, 9.401], [1.83, 8.754, 9.671], [1.397, 4.628, 9.173], [4.184, 5.686, 7.68], [4.652, 6.43, 11.564], [8.884, 2.545, 7.904], [4.571, 6.675, 5.283], [6.017, 2.934, 6.046], [1.333, 4.062, 6.287], [8.197, 0.224, 10.347], [4.38, 7.552, 12.687], [6.714, 4.404, 9.955], [4.154, 5.996, 18.223], [9.097, 10.41, 7.262], [3.112, 8.036, 13.576], [2.568, 8.235, 5.302], [3.488, 2.413, 11.511], [8.727, 3.839, 6.931], [9.816, 7.634, 11.782], [7.12, 0.976, 9.435], [7.56, 3.459, 5.842], [5.637, 3.686, 14.166], [10.188, 4.301, 6.294], [8.319, 0.863, 11.805], [1.618, 2.688, 5.452], [0.97, 7.788, 8.655], [1.345, 6.243, 8.849], [1.891, 9.588, 11.13], [4.386, 8.223, 7.379], [8.396, 0.967, 16.43], [6.209, 0.022, 7.298], [9.626, 0.732, 9.68], [0.701, 8.116, 7.12], [10.209, 9.089, 5.102], [0.12, 4.097, 9.954], [2.856, 3.903, 11.551], [6.171, 10.5, 5.668], [0.667, 1.459, 7.558], [8.345, 4.133, 12.079], [3.702, 9.118, 14.632], [4.281, 6.981, 10.036], [5.818, 1.536, 5.207], [7.659, 10.104, 5.092], [1.819, 3.884, 7.808], [4.148, 8.184, 5.756], [5.887, 1.155, 8.408], [1.2, 8.951, 5.816], [4.926, 4.071, 5.654], [9.696, 1.158, 8.148], [5.078, 9.391, 5.167], [6.208, 6.011, 11.79], [6.873, 4.497, 11.609], [1.77, 10.483, 5.828], [5.759, 2.565, 7.617], [1.695, 7.722, 20.275], [4.514, 2.52, 23.483], [0.513, 9.524, 21.895], [6.909, 4.334, 20.184], [1.961, 0.834, 16.521], [5.564, 9.446, 19.7], [7.18, 7.77, 22.381], [6.842, 9.557, 18.112], [4.516, 6.018, 23.482], [3.37, 0.77, 23.905], [9.612, 0.852, 20.011], [5.812, 7.768, 23.853], [9.533, 2.53, 18.084], [0.516, 6.022, 21.895], [5.764, 9.522, 21.897], [0.418, 3.602, 15.499], [0.561, 4.27, 23.85], [8.29, 2.52, 22.092], [8.292, 6.02, 22.09], [2.974, 4.327, 18.7], [6.934, 7.799, 20.151], [8.528, 7.761, 16.447], [9.273, 1.798, 13.972], [5.581, 6.019, 19.716], [5.924, 7.659, 15.733], [1.647, 0.8, 20.151], [8.62, 4.27, 23.903], [0.275, 6.016, 19.792], [5.761, 2.521, 21.896], [3.372, 7.771, 23.904], [4.764, 0.651, 16.381], [9.707, 7.796, 20.063], [0.51, 2.519, 21.892], [9.765, 2.519, 23.48], [3.369, 4.271, 23.908], [1.702, 2.714, 18.299], [5.811, 4.269, 23.852], [9.768, 9.519, 23.483], [6.922, 6.039, 18.126], [9.765, 6.019, 23.48], [0.564, 0.771, 23.852], [8.229, 4.304, 18.513], [1.928, 4.27, 22.379], [3.042, 9.521, 22.093], [5.553, 2.551, 19.731], [5.764, 6.02, 21.895], [9.39, 9.561, 18.311], [1.749, 9.382, 18.335], [1.688, 4.303, 20.288], [8.622, 0.772, 23.907], [4.516, 9.52, 23.482], [7.178, 0.77, 22.382], [4.154, 3.738, 14.674], [0.322, 9.576, 19.78], [8.327, 7.809, 18.557], [7.004, 2.532, 18.384], [3.039, 2.521, 22.094], [3.043, 6.019, 22.093], [6.983, 1.137, 13.279], [5.812, 0.772, 23.854], [1.928, 0.769, 22.378], [2.923, 7.666, 18.656], [1.676, 6.002, 18.296], [8.29, 9.52, 22.099], [1.93, 7.77, 22.379], [4.192, 2.716, 18.152], [8.621, 7.767, 23.907], [0.563, 7.771, 23.851], [7.178, 4.27, 22.379], [9.665, 4.228, 19.993], [8.193, 0.767, 18.538], [0.336, 2.518, 19.781], [2.976, 0.826, 18.018], [7.758, 6.211, 15.578], [6.445, 5.093, 14.599], [4.317, 0.675, 19.59], [2.729, 4.37, 10.029], [3.746, 5.169, 12.115], [4.416, 4.291, 20.111], [10.064, 5.348, 11.747], [8.346, 4.291, 16.442], [2.13, 6.988, 14.334], [6.713, 10.045, 14.391], [9.523, 2.41, 15.82], [5.414, 9.463, 15.926], [6.585, 2.479, 14.696], [4.399, 7.765, 20.058], [9.396, 6.053, 18.296], [10.351, 2.076, 11.722], [9.197, 6.353, 14.268], [6.824, 0.696, 20.196], [2.271, 4.741, 14.444], [5.895, 3.526, 12.514], [4.248, 9.124, 17.895], [2.025, 8.555, 12.435], [0.112, 8.194, 13.695]]}, "structure_after_r2SCAN": {"cell_angstrom": [10.5, 10.5, 29.0], "elements": "Si O Si O O Si Si O Si O O O O Si O Si O O O O Si O Si O O Si Si Si O O O O Si O O Si O O O Si O O O Si O Si O O O O O O O Si Si O O O O O O O Si Si Si O Si O O Si O O O Hf O O O Hf Hf O Hf O O O O O O O O O O Hf O O O Hf O O O Hf O O O O O Hf O O O Hf O Hf O Hf Hf O Hf O O O O O Hf Hf O Hf Hf O O O Hf O Hf Hf O O Hf O O O Hf O Hf Hf U U O O O O O Ca O O O U U O O O Ca O O Ca O O O Ca", "tags": "000011000110111111111010000111101010110101001101010011001110000000001100122111212212122122211111112122112221221221221211122211112212211221222111111111111111111111111111", "positions_angstrom": [[4.75, 7.036, 8.439], [2.42, 5.132, 5.694], [0.911, 1.338, 5.958], [9.968, 1.146, 5.189], [8.014, 9.079, 10.464], [7.334, 5.643, 9.083], [4.015, 5.354, 6.071], [6.361, 6.863, 8.649], [9.177, 10.267, 5.622], [9.953, 8.06, 9.147], [5.685, 1.153, 11.818], [8.077, 5.046, 7.792], [3.532, 10.251, 11.145], [4.324, 1.141, 10.965], [8.364, 6.33, 10.161], [9.049, 7.818, 10.428], [1.502, 3.96, 12.398], [0.939, 0.196, 11.422], [4.584, 1.162, 9.352], [1.877, 8.75, 9.653], [1.411, 4.65, 9.162], [4.184, 5.686, 7.68], [4.614, 6.499, 11.556], [8.884, 2.545, 7.904], [4.571, 6.675, 5.283], [6.017, 2.934, 6.046], [1.333, 4.062, 6.287], [8.21, 0.181, 10.341], [4.385, 7.625, 12.675], [6.592, 4.434, 9.929], [4.518, 6.424, 17.916], [9.097, 10.41, 7.262], [3.161, 8.203, 13.569], [2.568, 8.235, 5.302], [3.45, 2.429, 11.482], [8.727, 3.839, 6.931], [9.892, 7.567, 11.759], [7.116, 0.93, 9.441], [7.56, 3.459, 5.842], [5.72, 3.954, 14.344], [10.188, 4.301, 6.294], [8.422, 0.841, 11.78], [1.618, 2.688, 5.452], [0.97, 7.788, 8.655], [1.36, 6.25, 8.836], [2.032, 9.627, 11.071], [4.386, 8.223, 7.379], [8.613, 1.265, 16.191], [6.209, 0.022, 7.298], [9.631, 0.687, 9.66], [0.701, 8.116, 7.12], [10.209, 9.089, 5.102], [0.145, 4.112, 9.974], [2.853, 3.935, 11.505], [6.171, 10.5, 5.668], [0.667, 1.459, 7.558], [8.13, 3.896, 12.002], [3.821, 9.322, 14.554], [4.265, 7.014, 10.031], [5.818, 1.536, 5.207], [7.659, 10.104, 5.092], [1.819, 3.884, 7.808], [4.148, 8.184, 5.756], [5.887, 1.155, 8.408], [1.2, 8.951, 5.816], [4.926, 4.071, 5.654], [9.696, 1.158, 8.148], [5.078, 9.391, 5.167], [6.173, 6.061, 11.78], [6.717, 4.531, 11.568], [1.77, 10.483, 5.828], [5.759, 2.565, 7.617], [2.064, 8.141, 19.957], [4.89, 2.944, 23.175], [0.89, 9.947, 21.587], [7.282, 4.81, 19.889], [2.142, 1.245, 16.288], [5.91, 9.873, 19.407], [7.556, 8.193, 22.072], [7.208, 9.956, 17.847], [4.893, 6.442, 23.174], [3.747, 1.194, 23.597], [9.996, 1.253, 19.732], [6.189, 8.192, 23.544], [9.832, 2.916, 17.801], [0.892, 6.446, 21.586], [6.141, 9.946, 21.588], [0.418, 3.984, 15.087], [0.937, 4.693, 23.541], [8.666, 2.943, 21.783], [8.669, 6.444, 21.781], [3.344, 4.752, 18.376], [7.304, 8.188, 19.84], [8.902, 8.059, 16.103], [9.374, 2.167, 13.686], [5.929, 6.454, 19.421], [6.264, 8.147, 15.336], [2.036, 1.234, 19.814], [8.997, 4.694, 23.594], [0.644, 6.433, 19.491], [6.138, 2.945, 21.588], [3.748, 8.194, 23.596], [4.855, 1.113, 16.039], [10.076, 8.228, 19.744], [0.887, 2.942, 21.584], [10.142, 2.942, 23.171], [3.746, 4.694, 23.599], [2.038, 3.16, 17.96], [6.188, 4.693, 23.544], [10.145, 9.943, 23.175], [7.235, 6.497, 17.752], [10.141, 6.442, 23.172], [0.94, 1.195, 23.544], [8.594, 4.678, 18.306], [2.305, 4.694, 22.071], [3.418, 9.945, 21.784], [5.861, 2.926, 19.445], [6.141, 6.443, 21.587], [9.771, 9.981, 17.993], [2.113, 9.801, 18.028], [2.071, 4.723, 19.968], [8.999, 1.196, 23.599], [4.892, 9.944, 23.173], [7.555, 1.194, 22.073], [4.26, 3.932, 14.921], [0.692, 9.986, 19.472], [8.694, 8.253, 18.242], [7.33, 2.929, 18.14], [3.416, 2.945, 21.786], [3.419, 6.443, 21.784], [7.153, 1.821, 12.967], [6.188, 1.195, 23.546], [2.305, 1.193, 22.069], [3.28, 8.087, 18.331], [2.021, 6.425, 17.98], [8.667, 9.944, 21.791], [2.307, 8.194, 22.07], [4.522, 3.109, 17.882], [8.998, 8.191, 23.598], [0.939, 8.195, 23.543], [7.554, 4.694, 22.07], [10.051, 4.617, 19.732], [8.536, 1.157, 18.297], [0.703, 2.929, 19.471], [3.271, 1.268, 17.7], [7.812, 6.538, 15.479], [6.368, 5.46, 14.6], [4.71, 1.09, 19.293], [2.767, 4.408, 9.992], [3.721, 5.22, 12.117], [4.785, 4.716, 19.792], [9.932, 5.255, 11.822], [8.538, 4.672, 16.237], [2.215, 7.169, 14.389], [6.78, 10.694, 14.168], [9.57, 2.787, 15.528], [5.628, 9.94, 15.6], [6.894, 2.898, 14.731], [4.747, 8.192, 19.747], [9.703, 6.437, 18.069], [10.49, 2.091, 11.503], [9.125, 6.381, 14.05], [7.197, 1.095, 19.924], [2.411, 4.919, 14.312], [5.784, 3.657, 12.653], [4.607, 9.559, 17.58], [2.041, 8.661, 12.44], [0.128, 8.169, 13.718]]}, "run_times": ["melt and quench of 2 cells with the learned potential PET-MAD, 64 runs (168 atoms): 3,967 to 7,503 s each on 4 vCPUs (AMD EPYC).", "r²SCAN relaxation, 128 runs (168 atoms): 435 to 2,648 s each on 16 vCPUs (AMD EPYC, Intel Xeon).", "HSE06 single point, 4 runs (168 atoms): 721 to 2,052 s each on 16 vCPUs (AMD EPYC, Intel Xeon)."]}